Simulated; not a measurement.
{"formula": "ZnGa2Se3S", "space_group": "P1", "property": "lattice thermal conductivity", "of": {"temperature_K": 300}, "method": {"name": "the phonons' Boltzmann equation with three-phonon, four-phonon and isotope scattering, and wave-like tunnelling between branches, on forces from r²SCAN", "program": "The DFT code, phono3py 4.13 and FourPhonon 1.3, with our own scripts for the force constants", "known_error": "In our test of r²SCAN near 300 K on 44 crystals that are bonded in three dimensions, it lay typically 13% above single crystals' measured values and 50% above polycrystals', and one in ten was off by a factor of 2."}, "notes": ["Se and S are ordered here on sites with like surroundings, over which a real sample may mix them at random. The conductivity is the ordered model's. Scattering by disorder is left out, so the disordered alloy's may be several times lower, above all where it mixes unlike masses.", "The conductivity is a mean over directions, for the perfect lattice as it is at 0 K, whether or not that survives to this temperature.", "The force constants were fitted to the forces in 296 randomly displaced supercells, with Born charges found by perturbation theory with r²SCAN.", "The strongest bonds set the cubic forces' share, which says little of a loosely held atom.", "The carriers' medians are weighted by the heat that each mode carries, and that of the free path needn't be the product of the other two. These medians follow whichever modes still carry the heat, so more scattering can raise them.", "Branches are counted from the lowest at each wavevector.", "The phonons' mesh has 1,859 wavevectors, and a listed mode's share of the heat is that of all its equivalent wavevectors together. The modes nearest Γ also stand for the longer waves that the mesh misses, so their shares, and those of the lowest frequencies, depend on the mesh.", "Tunnelling between branches is in the conductivity, and is left out of the shares of the heat and of the medians.", "The grains' walls are taken to scatter every phonon. The values by axis within one grain include tunnelling.", "An element's sites are numbered in the order in which the structure lists them.", "Wavevectors q are in the reciprocal axes of the conventional cell.", "The remaining notes are on the crystal's structure and ground state.", "The gap in r²SCAN is typically 20 to 30% too narrow, by our tests."], "structure": {"cell": {"a": 5.497, "b": 5.516, "c": 6.636, "alpha": 114.56, "beta": 113.7, "gamma": 90.62}, "sites": [["Zn", "1a", 0, 0, 0], ["Ga", "1a", 0.5117, 0.5116, 0.0023], ["Ga", "1a", 0.7547, 0.2665, 0.51], ["Se", "1a", 0.1374, 0.1189, 0.7362], ["Se", "1a", 0.3802, 0.8766, 0.2702], ["Se", "1a", 0.8995, 0.4077, 0.2699], ["S", "1a", 0.6274, 0.6269, 0.7513]], "relaxed_in": "r²SCAN", "starting_structure": "a calculated one from the Open Quantum Materials Database"}, "values": {"conductivity_W_per_m_K": 9.8, "conductivity_by_axis_W_per_m_K": {"a": 8.6, "b": 8.7, "c": 11}, "principal_conductivities_W_per_m_K": [8.6, 8.7, 12], "isotopically_pure_conductivity_W_per_m_K": 10, "conductivity_in_100_nm_grains_W_per_m_K": 4.5, "conductivity_by_axis_within_one_100_nm_grain_W_per_m_K": {"a": 3.9, "b": 4.0, "c": 5.0}, "frequency_below_which_heat_is_carried_in_100_nm_grains_cm-1": {"50%": 53, "90%": 91}, "percent_of_heat_by_the_lowest_three_branches_in_100_nm_grains": 83, "lattice_thermal_diffusivity_mm2_per_s": 6.0, "isochoric_heat_capacity_MJ_per_m3_K": 1.65, "heat_carriers": {"median_free_path_nm": 130, "median_speed_km_per_s": 2.3, "median_lifetime_ps": 49, "percent_of_heat_capacity_that_carries_half_the_heat": 1.2}, "frequency_below_which_heat_is_carried_cm-1": {"50%": 42, "90%": 72}, "percent_of_heat_by_frequency_cm-1": {"0 to 20": 13, "20 to 30": 18, "30 to 40": 15, "40 to 50": 19, "50 to 60": 16, "60 to 70": 9, "70 to 80": 4, "80 to 90": 2, "over 90": 5}, "percent_of_heat_by_branch": {"1": 37, "2": 29, "3": 27, "4": 2, "5": 1, "6": 1, "7 to 21": 4}, "modes_that_carry_the_most_heat": [{"branch": 3, "at": "q = (1/13, 0, 0)", "equivalent_wavevectors": 2, "frequency_cm-1": 20, "speed_km_per_s": 3.9, "lifetime_ps": 220, "percent_of_heat": 1.6}, {"branch": 3, "at": "q = (0, 1/13, −1/13)", "equivalent_wavevectors": 2, "frequency_cm-1": 21, "speed_km_per_s": 4.0, "lifetime_ps": 190, "percent_of_heat": 1.6}, {"branch": 3, "at": "q = (0, 0, 1/11)", "equivalent_wavevectors": 2, "frequency_cm-1": 22, "speed_km_per_s": 3.9, "lifetime_ps": 200, "percent_of_heat": 1.4}, {"branch": 1, "at": "q = (1/13, 0, 0)", "equivalent_wavevectors": 2, "frequency_cm-1": 11, "speed_km_per_s": 2.6, "lifetime_ps": 390, "percent_of_heat": 1.3}, {"branch": 1, "at": "q = (0, 1/13, −1/13)", "equivalent_wavevectors": 2, "frequency_cm-1": 11, "speed_km_per_s": 2.7, "lifetime_ps": 320, "percent_of_heat": 1.1}, {"branch": 3, "at": "q = (1/13, 0, −1/11)", "equivalent_wavevectors": 2, "frequency_cm-1": 25, "speed_km_per_s": 4.2, "lifetime_ps": 110, "percent_of_heat": 1.0}, {"branch": 3, "at": "q = (0, 1/13, 2/143)", "equivalent_wavevectors": 2, "frequency_cm-1": 25, "speed_km_per_s": 4.3, "lifetime_ps": 100, "percent_of_heat": 1.0}, {"branch": 1, "at": "q = (1/13, 0, −1/11)", "equivalent_wavevectors": 2, "frequency_cm-1": 11, "speed_km_per_s": 2.1, "lifetime_ps": 410, "percent_of_heat": 0.9}], "heat_capacity_weighted_anharmonic_linewidth_percent_of_frequency": 0.88, "cubic_forces_at_classical_thermal_displacements_percent_of_harmonic": 18, "four_phonon_percent_of_heat_carrying_phonons_scattering": 7, "tunnelling_percent_of_conductivity": 1}, "ground_state": {"method": "r²SCAN", "program": "dft", "energy_above_hull_meV_per_atom": 4, "magnetic_order": "none"}, "notes_on_the_results": {"notes": ["The direction of the lowest principal value lies 18° from a.", "The conductivity would be 7% higher without four-phonon scattering, and 1% lower in the relaxation-time approximation.", "Our own correction for the longest sound waves, which phono3py's mesh samples poorly, gives 10% of the conductivity.", "By the fitted force constants, the lowest optical mode at Γ is 85 cm⁻¹, with 53% of its kinetic energy on Se (22% on Se2 and 19% on Se3), 28% on Zn and 17% on Ga; and the lowest mode of the waves that double the cell, at q = (0, 1/2, 0), is 51 cm⁻¹, with 50% of its kinetic energy on Se (22% on Se1 and 19% on Se3), 31% on Ga (20% on Ga2 and 12% on Ga1) and 15% on Zn. A mode can be low because its atoms are heavy, so these shares needn't show which atom is held most loosely.", "A separate calculation of its harmonic spectrum, by frozen waves, found no imaginary mode at its own wavevectors."]}, "run_times": {"this_property": ["Drawing of randomly displaced supercells: 2 s on 4 vCPUs (AMD EPYC).", "r²SCAN single point, 244 runs: from 14 s (21 atoms, 9 k-points) to 41 s (35 atoms, 9 k-points) on 4 vCPUs (AMD EPYC), summing to 1.8 h.", "r²SCAN single point, 56 runs: from 8 s (35 atoms, 12 k-points) to 23 s (35 atoms, 3×3×3 k-mesh) on 16 vCPUs (AMD EPYC), summing to 12 min.", "r²SCAN DFPT permittivity and Born charges with their ground state (7 atoms, 100 k-points, further k-points of its own for the field's response): 53 s on 16 vCPUs (AMD EPYC).", "phono3py and FourPhonon, phonon Boltzmann transport with three-phonon scattering and randomly sampled four-phonon processes, after a fit of force constants to given forces (7 atoms, 1,859 three-phonon q-points): 13 min on 16 vCPUs (AMD EPYC).", "Together these used 14 vCPU-hours."]}}